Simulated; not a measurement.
{"material": "amorphous SiO₂/largely crystalline HfO₂ with an oxide layer of Ag", "family": "dipole layers between amorphous silica and largely crystalline hafnia", "design": {"dopant": "Ag", "codopant": null, "share": 50}, "added_cations_1e14_per_cm2": {"Ag": 7.26}, "method": "Learned potentials made this structure. NEP89 quenched the two films, and PET-MAD relaxed them, and then, with every mass set to 25 u, melted the middle of the stack at 5000 K, held it at 3200 K for 4.5 ps, cooled it to 1400 K in 9 ps and then to 100 K, and relaxed it. r²SCAN at 500 eV (PAW, Γ point, dipole correction) then relaxed it for up to 12 steps, towards 0.12 eV/Å. Atoms tagged 0 stayed where the potentials put them, and those tagged 2 moved as one body. The undoped stacks' and crystalline oxides' values were calculated beforehand in the DFT code, with the same PAW files. A threshold shift is the vacuum step of a blank, which is the same stack with a layer of HfO₂, less this stack's.", "check_against_measurements": "This method missed its check: for six elements, differences between mean shifts were 0.32 V off, where 0.25 was allowed and predicting no change gives 0.44. That supports a large change's direction, and not its size. The other quantities are unchecked. No measured shift was compared for Ag.", "limits": "There is no silicon channel, gate metal or fixed charge, and the layer was put at the interface by hand. The potentials have no explicit long-range electrostatics. PET-MAD's energies favour large dipoles more than r²SCAN's do, so it probably exaggerates differences between layers. The slab's free faces can set its gap. The melt's height is fixed by an assumed volume for each oxide, which the added thickness mostly repeats.", "note": "This is one small glass. Its step scatters from glass to glass by 0.6 to 1.2 V, depending on the layer, so only the mean of many is a prediction. A state's shares are as the DFT code divides it among the atoms, and another division would give other shares.", "zero_of_the_shifts": "The blank only adds HfO₂ to HfO₂, which should shift nothing, yet its vacuum step lies 0.26 ± 0.05 V from that of the stack with no layer, for an unknown cause. So the zero of these shifts is unsure by about that much, and those from the blank were mostly more negative than the measured ones.", "threshold_shift_of_all_cells_V": {"mean": -0.943, "standard_error": 0.082, "cells": 121, "mean_from_the_stack_with_no_layer": -0.669}, "r2SCAN": {"vacuum_step_hafnia_less_silica_eV": 1.215, "slab_gap_eV": 1.048, "highest_filled_state_shares": {"Si": 0.0, "O": 0.38, "Hf": 0.04, "Ag": 0.58}, "lowest_empty_state_shares": {"Si": 0.09, "O": 0.45, "Hf": 0.01, "Ag": 0.46}, "threshold_shift_V": -3.01, "largest_force_left_eV_per_angstrom": 0.061, "dopants": {"Ag": {"effective_coordination_number": 2.77, "oxygen_bond_angstrom": 2.236, "share_of_its_oxygens_on_Si": 0.53, "share_of_its_oxygens_on_Hf": 0.47}}, "Si_O_Si_bridges": 46, "oxygens_on_one_Si": 4, "O_O_bonds": 0}, "structure_from_the_learned_potentials": {"cell_angstrom": [10.5, 10.5, 28.0], "elements": "Si O O Si O O Si O O O O O O O O O O O Si Si O Si O O O O Si Si O O Si O O Si Si O Si O Si Si O O O O Si Si O O O O O O O Si Si O O O Si Si Si O O Si O O O Si O O O Si O O O O Hf O O O O Hf O O O O Hf O O O O O O Hf O Hf O O Hf O O O O Hf Hf Hf Hf Hf O Hf Hf Hf Hf O Hf Hf Hf O Hf O O O O Hf O Hf O O O O O O O O O O Hf O O Hf O Hf O O Ag Ag Ag O Ag Ag O Ag O O Ag Ag", "tags": "001001101000110110010000100110111011001001111000011011011100100101110101111211211112112222121222212212221121211121221122111221112212122211222112111111111111", "positions_angstrom": [[9.808, 4.388, 5.844], [6.827, 3.411, 7.638], [10.172, 7.577, 11.651], [0.954, 9.727, 6.292], [6.502, 7.398, 5.296], [4.959, 6.563, 9.627], [2.942, 4.482, 8.986], [2.878, 5.903, 8.2], [9.964, 10.406, 11.686], [0.759, 0.532, 5.306], [5.803, 4.938, 5.848], [9.678, 7.114, 7.3], [4.934, 5.21, 11.902], [4.045, 2.506, 11.312], [9.866, 4.404, 7.459], [3.274, 8.468, 9.124], [6.074, 2.932, 15.086], [4.779, 7.23, 7.133], [6.358, 0.833, 6.28], [8.597, 0.506, 11.04], [8.28, 4.0, 5.45], [10.03, 7.358, 5.737], [0.396, 3.266, 5.352], [7.738, 0.859, 7.179], [6.818, 3.868, 10.077], [0.888, 8.255, 5.611], [6.811, 3.658, 6.042], [0.351, 9.04, 12.109], [4.123, 10.286, 10.918], [4.859, 0.7, 6.996], [0.051, 4.331, 8.883], [3.705, 7.687, 11.608], [2.98, 4.024, 13.252], [3.263, 0.778, 7.43], [5.843, 3.207, 8.903], [2.867, 4.667, 10.579], [3.914, 7.117, 8.476], [10.159, 9.804, 7.314], [6.796, 8.911, 12.56], [6.037, 6.415, 6.491], [4.265, 3.652, 8.457], [8.717, 5.132, 11.39], [5.638, 1.671, 9.474], [1.531, 3.706, 8.686], [5.003, 6.71, 11.258], [0.844, 1.93, 6.157], [7.196, 6.24, 7.65], [6.655, 10.052, 5.299], [10.175, 5.834, 5.17], [8.283, 2.144, 11.514], [0.094, 5.728, 9.715], [2.39, 1.992, 6.72], [1.648, 9.28, 11.086], [4.265, 1.275, 10.277], [7.415, 8.677, 5.693], [0.717, 9.166, 13.634], [9.585, 3.327, 9.741], [3.125, 1.108, 9.046], [9.21, 0.554, 7.826], [8.287, 7.394, 8.068], [8.304, 3.651, 10.689], [6.299, 2.237, 5.435], [8.869, 8.301, 5.049], [3.194, 8.936, 10.71], [10.222, 1.77, 7.356], [8.514, 7.332, 9.667], [7.381, 10.071, 11.471], [3.69, 4.085, 11.876], [7.6, 8.695, 7.335], [8.978, 0.534, 9.438], [2.43, 9.941, 6.96], [9.499, 6.48, 10.664], [2.507, 7.649, 15.242], [6.463, 7.848, 18.842], [7.89, 3.304, 17.296], [6.258, 9.01, 22.94], [4.299, 1.544, 18.744], [4.956, 5.348, 17.021], [2.76, 9.012, 22.942], [9.873, 0.14, 19.339], [4.667, 0.489, 17.095], [7.951, 7.426, 15.258], [10.014, 2.588, 18.508], [4.504, 6.607, 20.938], [2.746, 5.857, 19.239], [5.641, 9.636, 13.39], [4.502, 2.609, 22.514], [9.756, 6.571, 22.899], [1.006, 9.332, 21.129], [2.756, 3.758, 22.951], [7.133, 5.657, 14.695], [6.254, 1.316, 22.885], [6.276, 7.596, 11.701], [2.756, 10.447, 21.408], [0.998, 1.361, 20.929], [6.258, 10.447, 21.412], [4.502, 1.356, 20.928], [10.077, 3.531, 15.468], [9.757, 10.451, 21.415], [9.758, 9.014, 22.946], [2.628, 2.541, 18.28], [4.507, 9.33, 21.123], [8.007, 1.36, 20.932], [4.508, 7.863, 22.518], [9.769, 4.214, 17.392], [7.711, 1.713, 18.745], [1.004, 2.609, 22.519], [6.541, 4.447, 16.241], [6.251, 3.758, 22.941], [1.145, 1.302, 18.699], [7.92, 6.54, 18.896], [0.904, 6.69, 18.75], [8.009, 7.863, 22.519], [7.996, 8.342, 13.474], [6.254, 5.198, 21.418], [2.755, 5.198, 21.424], [4.634, 6.473, 18.722], [8.012, 0.226, 17.334], [1.007, 7.865, 22.524], [9.754, 1.319, 22.889], [8.235, 5.872, 16.97], [2.748, 0.18, 19.339], [9.661, 8.378, 15.882], [9.756, 5.201, 21.425], [8.009, 6.609, 20.936], [1.144, 8.895, 15.665], [4.155, 8.168, 17.861], [6.235, 0.128, 19.279], [8.007, 4.083, 21.132], [8.01, 9.332, 21.126], [0.649, 0.2, 16.887], [2.756, 6.57, 22.895], [6.621, 8.481, 16.102], [2.752, 1.316, 22.88], [1.005, 4.085, 21.137], [6.259, 6.568, 22.889], [5.712, 9.346, 17.676], [9.453, 7.872, 18.878], [4.502, 4.08, 21.126], [8.004, 2.612, 22.518], [9.754, 3.76, 22.951], [9.639, 9.489, 17.76], [6.312, 5.347, 19.345], [1.002, 6.612, 20.941], [7.17, 2.448, 13.428], [4.129, 8.575, 14.403], [0.972, 1.081, 9.92], [0.824, 5.484, 17.182], [9.029, 1.554, 15.728], [8.969, 4.589, 13.884], [5.977, 2.62, 18.742], [5.596, 0.715, 14.997], [9.733, 5.337, 19.258], [1.102, 8.331, 17.65], [2.881, 5.62, 16.138], [1.28, 3.829, 14.343]]}, "structure_after_r2SCAN": {"cell_angstrom": [10.5, 10.5, 28.0], "elements": "Si O O Si O O Si O O O O O O O O O O O Si Si O Si O O O O Si Si O O Si O O Si Si O Si O Si Si O O O O Si Si O O O O O O O Si Si O O O Si Si Si O O Si O O O Si O O O Si O O O O Hf O O O O Hf O O O O Hf O O O O O O Hf O Hf O O Hf O O O O Hf Hf Hf Hf Hf O Hf Hf Hf Hf O Hf Hf Hf O Hf O O O O Hf O Hf O O O O O O O O O O Hf O O Hf O Hf O O Ag Ag Ag O Ag Ag O Ag O O Ag Ag", "tags": "001001101000110110010000100110111011001001111000011011011100100101110101111211211112112222121222212212221121211121221122111221112212122211222112111111111111", "positions_angstrom": [[9.808, 4.388, 5.844], [6.827, 3.411, 7.638], [10.244, 7.579, 11.562], [0.954, 9.727, 6.292], [6.502, 7.398, 5.296], [4.938, 6.501, 9.598], [2.942, 4.482, 8.982], [2.878, 5.903, 8.2], [9.988, 10.405, 11.642], [0.759, 0.532, 5.306], [5.803, 4.938, 5.848], [9.678, 7.114, 7.3], [4.909, 5.196, 11.892], [4.069, 2.499, 11.263], [9.866, 4.404, 7.459], [3.307, 8.483, 9.094], [5.813, 2.837, 14.788], [4.779, 7.23, 7.133], [6.358, 0.833, 6.28], [8.606, 0.474, 11.004], [8.28, 4.0, 5.45], [10.03, 7.358, 5.737], [0.396, 3.266, 5.352], [7.738, 0.859, 7.179], [6.826, 3.855, 10.072], [0.888, 8.255, 5.611], [6.811, 3.658, 6.042], [0.388, 9.035, 12.047], [4.163, 10.274, 10.887], [4.859, 0.7, 6.996], [0.062, 4.322, 8.88], [3.696, 7.663, 11.55], [2.945, 3.954, 13.207], [3.263, 0.778, 7.43], [5.846, 3.207, 8.91], [2.854, 4.643, 10.57], [3.914, 7.117, 8.476], [10.159, 9.804, 7.314], [6.843, 8.829, 12.464], [6.037, 6.415, 6.491], [4.265, 3.652, 8.457], [8.728, 5.137, 11.317], [5.659, 1.657, 9.438], [1.54, 3.696, 8.662], [4.99, 6.681, 11.228], [0.844, 1.93, 6.157], [7.196, 6.24, 7.65], [6.655, 10.052, 5.299], [10.175, 5.834, 5.17], [8.294, 2.104, 11.432], [0.116, 5.729, 9.675], [2.39, 1.992, 6.72], [1.674, 9.322, 11.012], [4.293, 1.258, 10.251], [7.415, 8.677, 5.693], [0.788, 9.148, 13.549], [9.61, 3.309, 9.733], [3.141, 1.098, 9.034], [9.21, 0.554, 7.826], [8.287, 7.394, 8.068], [8.321, 3.645, 10.68], [6.299, 2.237, 5.435], [8.869, 8.301, 5.049], [3.216, 8.94, 10.686], [10.222, 1.77, 7.356], [8.531, 7.333, 9.649], [7.397, 10.019, 11.389], [3.694, 4.059, 11.858], [7.6, 8.695, 7.335], [8.974, 0.507, 9.41], [2.43, 9.941, 6.96], [9.521, 6.469, 10.641], [2.558, 7.355, 14.956], [6.436, 7.54, 18.578], [7.795, 2.942, 16.938], [6.21, 8.652, 22.66], [4.253, 1.226, 18.497], [4.911, 5.137, 16.718], [2.711, 8.655, 22.662], [9.824, -0.223, 19.065], [4.651, 0.178, 16.838], [8.01, 7.127, 14.998], [9.887, 2.208, 18.274], [4.456, 6.249, 20.657], [2.707, 5.513, 18.927], [5.682, 9.511, 13.297], [4.454, 2.251, 22.234], [9.708, 6.213, 22.618], [0.958, 8.974, 20.848], [2.708, 3.4, 22.671], [7.17, 5.388, 14.348], [6.206, 0.958, 22.604], [6.288, 7.555, 11.566], [2.708, 10.089, 21.128], [0.95, 1.003, 20.648], [6.21, 10.09, 21.131], [4.454, 0.999, 20.648], [10.124, 2.909, 15.294], [9.709, 10.093, 21.134], [9.71, 8.657, 22.666], [2.578, 2.222, 18.04], [4.459, 8.972, 20.842], [7.958, 1.002, 20.652], [4.46, 7.505, 22.238], [9.676, 3.815, 17.15], [7.662, 1.355, 18.493], [0.956, 2.251, 22.238], [6.485, 4.23, 15.986], [6.203, 3.4, 22.661], [1.107, 0.967, 18.459], [7.865, 6.209, 18.632], [0.852, 6.276, 18.468], [7.961, 7.506, 22.239], [8.074, 8.209, 13.28], [6.206, 4.84, 21.137], [2.707, 4.841, 21.144], [4.584, 6.191, 18.454], [7.963, -0.16, 17.063], [0.959, 7.507, 22.243], [9.706, 0.961, 22.609], [8.18, 5.535, 16.682], [2.706, -0.154, 19.051], [9.725, 8.015, 15.619], [9.708, 4.843, 21.145], [7.961, 6.251, 20.656], [1.22, 8.57, 15.522], [4.145, 7.882, 17.557], [6.204, -0.209, 19.0], [7.959, 3.725, 20.851], [7.962, 8.974, 20.846], [0.664, -0.157, 16.69], [2.708, 6.212, 22.614], [6.646, 8.118, 15.832], [2.704, 0.958, 22.599], [0.957, 3.727, 20.856], [6.211, 6.21, 22.609], [5.721, 9.035, 17.395], [9.426, 7.498, 18.578], [4.454, 3.722, 20.846], [7.956, 2.254, 22.238], [9.706, 3.402, 22.67], [9.62, 9.136, 17.509], [6.259, 5.017, 19.039], [0.954, 6.254, 20.66], [7.02, 2.326, 13.231], [4.277, 8.318, 14.373], [1.018, 1.234, 10.153], [0.718, 5.093, 16.869], [8.78, 1.086, 15.35], [8.968, 4.213, 14.042], [5.949, 2.285, 18.512], [5.589, 0.598, 14.834], [9.661, 4.951, 18.968], [1.11, 7.946, 17.444], [2.794, 5.228, 15.807], [1.286, 3.388, 14.211]]}, "run_times": ["melt and quench of 2 cells with the learned potential PET-MAD, 64 runs (156 atoms): 2,082 to 5,046 s each on 4 vCPUs (AMD EPYC, Intel Xeon).", "r²SCAN relaxation, 124 runs (156 atoms): 103 to 966 s each on 16 vCPUs (AMD EPYC, Intel Xeon).", "HSE06 single point, 4 runs (156 atoms): 426 to 676 s each on 16 vCPUs (AMD EPYC, Intel Xeon)."]}